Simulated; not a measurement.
{"step": "Si2Cl6* → 2 SiCl3*", "covered_by": "I*, 7 in the cell, or 5.2 a nm²", "face": "Mo₃Si(110)", "about": "Part of a network of reactions for the thermal atomic layer deposition of Mo3Si on itself. The slab was cut from the crystal at rev-vdW-DF2's lattice (a = 4.891 Å), and is 6.7 Å thick, with its lowest 44% of atoms held and Si outermost. In rev-vdW-DF2 it had the lowest surface energy of 15 endings of 5 low-index faces that aren't polar, each in its smallest cell, at chemical potentials midway between those of the film's equilibria with its two neighbouring solids. In rev-vdW-DF2's tests of this slab with Cl, CO and an adatom, a finer k-mesh than the energies' moved an energy of adsorption by up to 0.008 eV (0.5%), a wider cell (where the site was the same) by 0.005 eV (0.3%), and more held layers by 0.05 eV (3.1%), where the percentages are of those energies' mean size.", "method": "Plane-wave PAW DFT in our DFT code. rev-vdW-DF2 made the structures and vibrations, from starts that learned potentials proposed, and r²SCAN+rVV10, optB88-vdW and RPBE are single points on those structures. optB88-vdW is close kin to rev-vdW-DF2, so their agreement shows little. RPBE has no dispersion, so it binds large fragments too weakly, to the slab and to each other. A star marks what is adsorbed. Energies are electronic, with no zero-point energy unless they say so. PET-MAD ran with D3 dispersion. The slab is Mo48Si24, with its lowest 32 atoms held, in a cell of 1.35 nm² by 27.5 Å, with a dipole correction. Its k-mesh is 2×2 shifted for structures and 3×3 shifted for energies, which are extrapolated from a Gaussian smearing of 0.2 eV. Each energy had a search for lower electronic states. rev-vdW-DF2's also tested for a magnet, and the other methods have spin only where it found one. In a bond or a structure the slab's atoms are marked (s) and the layer's (l), and z is from the slab's highest atom under the layer alone. Atoms count as bonded within 1.22 times the sum of their covalent radii plus 0.1 Å, and hollows of different stacking aren't told apart. Wavenumbers are with the slab held still, so by the reduced mass the stretch of a bond to one of its atoms is too low, by up to about half where that atom is much the lighter. The layer is held still too, so the stretch of a heavy atom's bond to one of its light atoms can be several times too low. The layer's copies are spectators, and whatever the equation names is added to them. Every structure has that same count, which stay whole on the slab but are arranged anew, and its energy is taken against the layer alone, as its own search arranged it, which needn't be the lowest way. What is added can squeeze the spectators into the rest of a small cell, which can cost more than on a wide face at this coverage. Only a metal atom that is added, bare or in a complex, may bond to spectators, and not if one of its ligands is their like. Any other bond to one counts as another species, and so as another step. Whether such a layer would form, or last at a process's temperature, isn't tested here. Each reactant and product is at its lowest found, in a cell of its own with the whole layer. But Si2Cl6* was sought by landing the free molecule, so a lower form may lie behind a barrier. A path may pass through such a form, and the values still count from the given one.", "the_layer_alone_in_rev-vdW-DF2": {"copies_by_their_bonds": {"I to 1 Mo and 1 Si": 7}}, "search": "The learned potential PET-MAD began 36 scans and 80 guesses with the bonds half made, tried tops in 96 further arrangements of the spectators, and refined the lowest.", "known_errors": ["Against 15 barriers of small molecules on Ru, Rh, Ir and NiAl, derived from measurements (three are those of functionals that match molecular beams, one of them RPBE), the mean absolute error was 0.41 eV (46% of the mean size) in rev-vdW-DF2, 0.50 (55%) in r²SCAN+rVV10, 0.35 (39%) in optB88-vdW and 0.16 (18%) in RPBE. On average rev-vdW-DF2 put the 7 from the gas 0.56 eV (77%) too low, the 5 splittings on the surface 0.29 eV (31%) too low and the 3 recombinations 0.28 eV (22%) too high. In rev-vdW-DF2, 29 differences between them of over 0.2 eV (0.87 on average) were 58% off, and 86% had the right sign. So rev-vdW-DF2 missed our pass mark (0.2 eV and 25%, with differences under 50% off and 85% right in sign). RPBE met it. Trends between faces are barely tested. No measured case had a halogen, a precursor or a large ligand, or was on Mo or a silicide.", "That check is of clean faces. Among spectators only two values were checked, water's binding among O on Ru and CO's barrier to burning among O on Rh (with 0.44 of a layer, against the measured 0.5), and the mean absolute error was 0.18 eV (20% of the mean size) in rev-vdW-DF2, 0.33 (37%) in r²SCAN+rVV10, 0.18 (21%) in optB88-vdW and 0.27 (30%) in RPBE. These are too few for a pass.", "A lower arrangement may exist. A fragment that is no step's reactant has seldom had such a start.", "Of 161 random states and tops on covered faces, a search twice as long from another seed found one lower by over 0.1 eV for 29 (18%), by 1.12 eV at most, and only a higher one for 25. It found one for 1 of the 2 that had none.", "In 14 random cases with no spin in the narrower cells, VASP's r²SCAN+rVV10 gave the saddles' heights over their two ends within 0.008 eV of this program's on average (1.0% of their mean size), and 0.04 eV at worst."], "outcome": "Its barrier is unknown, which doesn't show that the step is slow. The search with the potential found no path from these reactants to these products. That may mean that the layer leaves it no room or reacts with it, or only that the search failed.", "notes": ["Si2Cl6* is bound differently on the clean face (Cl to 1 Mo (×3)), so the two faces' values are of unlike states."], "run_times": ["a search for a fragment's layers with the learned potential PET-MAD (84 atoms): 1,198 s on 16 vCPUs (AMD EPYC).", "anneals by molecular dynamics, and relaxations with a learned potential, and not DFT (79 atoms): 34 s on one shared H100.", "relaxations with a learned potential, and not DFT (79 atoms): 1 s on one shared H100.", "rev-vdW-DF2 relaxation of a slab in our DFT code, 4 runs (79 atoms): 76 to 94 s each on 16 vCPUs (AMD EPYC).", "rev-vdW-DF2 single point on a slab in our DFT code, with a search for lower electronic states (79 atoms): 385 s on 16 vCPUs (AMD EPYC).", "a search for a fragment's poses with the learned potential PET-MAD (80 atoms): 651 s on 16 vCPUs (AMD EPYC).", "a search for a step's saddles with the learned potential PET-MAD, 2 runs (80 to 87 atoms): 1,869 to 2,164 s each on 16 vCPUs (AMD EPYC, Intel Xeon).", "a search for a fragment's poses among spectators with the learned potential PET-MAD (87 atoms): 267 s on 16 vCPUs (AMD EPYC)."]}